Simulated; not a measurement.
{"formula": "Y6MnSn2S14", "space_group": "P3", "property": "Mössbauer parameters", "of": {"nucleus": "119Sn"}, "method": {"name": "r²SCAN", "program": "dft", "known_error": "In our tests its isomer shifts missed 27 measured ones by 0.12 mm/s on average, and its splittings were typically a quarter off, and too large for tin(II)."}, "notes": ["The parameters are for atoms at rest. Velocities are for the γ ray of 23.87 keV. The splitting has the sign of eQVzz, for the excited level's tabulated quadrupole moment Q of −132 mb (Stone, IAEA, INDC(NDS)-0833, 2021). A site's number counts its element's sites in the structure's order.", "The hyperfine field rests on the calculated magnetic order, leaves out its orbital and dipolar parts, and isn't given as a value. At Sb in Pd₂MnSb it was 15% too large (Phys. Rev. C 13, OSTI 7362589).", "The isomer shift is against CaSnO₃ or SnO₂, from the density at the nucleus by a straight line that is fitted to the measured shifts of 27 sites. How well it ranks similar crystals hasn't been tested.", "Spin–orbit coupling is left out, which can move the gradients at and beside Sn. In our tests it moved some heavy elements' by next to nothing, and Bi's in Bi₂Se₃ by over half.", "The gradients are those of the magnetic state, whose order, uneven filling of the orbitals or slight distortion can give a site a gradient or an asymmetry that the structure's symmetry forbids.", "The remaining notes are on the crystal's structure and ground state.", "r²SCAN can choose the wrong magnetic order, or give one to a crystal that really has none."], "caution": "The crystal's structure or ground state is in some doubt; see the notes after the results.", "structure": {"cell": {"a": 9.696, "c": 6.235}, "sites": [["Y", "3d", 0.1541, 0.3581, 0], ["Y", "3d", 0.3632, 0.2098, 0.5124], ["Mn", "1a", 0, 0, 0.328], ["Sn", "1b", "1/3", "2/3", 0.4386], ["Sn", "1c", "2/3", "1/3", 0.9504], ["S", "1b", "1/3", "2/3", 0.8204], ["S", "1c", "2/3", "1/3", 0.3305], ["S", "3d", 0.1105, 0.2503, 0.5842], ["S", "3d", 0.0819, 0.5596, 0.2591], ["S", "3d", 0.2498, 0.1375, 0.1055], ["S", "3d", 0.5199, 0.0817, 0.7702]], "relaxed_in": "r²SCAN", "starting_structure": "a guess, made by putting other elements into a known structure and scaling its cell"}, "values": {"sites": {"Sn1": {"isomer_shift_mm_per_s": 1.36, "quadrupole_splitting_mm_per_s": 0.24, "Vzz_1e21_V_per_m2": -2.84, "asymmetry": 0, "Vzz_axis": "along c (towards a neighbouring S)", "contact_hyperfine_field_T": null}, "Sn2": {"isomer_shift_mm_per_s": 1.36, "quadrupole_splitting_mm_per_s": 0.32, "Vzz_1e21_V_per_m2": -3.82, "asymmetry": 0, "Vzz_axis": "along c (towards a neighbouring S)", "contact_hyperfine_field_T": null}}, "mean_isomer_shift_mm_per_s": 1.36}, "ground_state": {"method": "r²SCAN", "program": "dft", "energy_above_hull_meV_per_atom": 29, "magnetic_order": "antiferromagnetic"}, "notes_on_the_results": {"notes": ["At Sn1 the calculation gives a contact hyperfine field of size 1.2 T.", "At Sn2 the calculation gives a contact hyperfine field of size 1.1 T.", "By Löwdin's projections, Sn1's valence shell holds 1.15 s and 1.97 p electrons, of which the p orbital along the axis of Vzz holds 0.67 electrons, and the two across it 0.65 each on average; Sn2's valence shell holds 1.16 s and 1.97 p electrons, of which the p orbital along the axis of Vzz holds 0.67 electrons, and the two across it 0.65 each on average. These counts move charge from anions to cations, so they compare only between sites with like neighbours, and to about 0.03 electron. In our tests an imbalance of under 0.2 electron followed the gradient poorly. In a few test crystals an s electron was worth about +3.6 mm/s of shift, and a p electron −0.4.", "The remaining notes are on the crystal's structure and ground state.", "The crystal's relaxation moved far from the starting structure.", "Without a U, the gap in r²SCAN of a compound with moments on an open d shell can be several times too narrow."]}, "run_times": {"this_property": ["r²SCAN single point with electric field gradients (46 atoms, 48 k-points, spin-polarised): 58 s on 16 vCPUs (AMD EPYC).", "r²SCAN single point (46 atoms, 48 k-points, spin-polarised): 71 s on 16 vCPUs (AMD EPYC).", "Together these used 34 vCPU-minutes."]}}